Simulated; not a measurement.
{"formula": "VNi8B2", "space_group": "C2/m", "property": "plasma frequency and Fermi velocity", "method": {"name": "r²SCAN", "program": "The DFT code and BoltzTraP2 26.3.1", "known_error": "In our tests on 28 metals, its plasma frequencies missed the measured ones by 13% in the median and were mostly too high, most of all in the magnets Fe and FeSn, at 1.7 and 2.6 times the measured."}, "notes": ["BoltzTraP2 interpolated the bands from 1448 irreducible k-points. The sums over the Fermi surface are at 300 K, without spin–orbit coupling. The plasma frequency is Drude's, unscreened. All electrons are taken to have one mean free path λ, which isn't calculated. Correlations that make electrons heavier are left out."], "values": {"plasma_frequency_eV": 3.18, "rms_fermi_velocity_1e5_m_per_s": 2.61, "resistivity_times_mean_free_path_1e-16_ohm_m2": 13.9, "lowest_plasma_frequency_eV": 2.8, "highest_plasma_frequency_eV": 3.5, "resistivity_times_mean_free_path_along_best_axis_1e-16_ohm_m2": 12.3, "resistivity_times_mean_free_path_along_worst_axis_1e-16_ohm_m2": 16.6}, "structure": {"cell": {"a": 6.357, "b": 9.31, "c": 3.794, "beta": 104.31}, "sites": [["V", "2a", 0, 0, 0], ["Ni", "4g", 0, 0.2507, 0], ["Ni", "4i", 0.388, 0, 0.1972], ["Ni", "8j", 0.196, 0.1304, 0.5843], ["B", "4h", 0, 0.3191, 0.5]], "relaxed_in": "r²SCAN", "starting_structure": "a calculated one from the Alexandria database"}, "ground_state": {"method": "r²SCAN", "program": "dft", "energy_above_hull_meV_per_atom": 85, "magnetic_order": "none"}, "notes_on_the_results": {"notes": ["The plasma frequency is 3.50 eV at 23° from c, 3.19 along b and 2.80 at 3° from [101], with a root mean square of 3.18. On their own k-mesh, these sums have 0.56 states per eV and atom at the Fermi level.", "The resistivity times λ is 12.3 × 10⁻¹⁶ Ω m² at 23° from c, 13.4 along b and 16.6 at 3° from [101], with a harmonic mean of 13.9."]}, "run_times": {"this_property": ["r²SCAN single point with band energies, 6 runs (11 atoms, 441 k-points): from 10 s (bands at 201 k-points) to 21 s (bands at 320 k-points) on 16 vCPUs, summing to 89 s.", "BoltzTraP2, band interpolation and Boltzmann transport, 3 runs (11 atoms, 7 bands): from 6 s (201 irreducible k-points) to 13 s (1,448 irreducible k-points) on 4 vCPUs (AMD EPYC), summing to 26 s.", "Together these used 25 vCPU-minutes."]}}